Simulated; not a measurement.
{"formula": "Ba2Ag3SnSb4", "space_group": "P-4m2", "property": "Mössbauer parameters", "of": {"nucleus": "121Sb"}, "method": {"name": "r²SCAN+rVV10", "program": "dft", "known_error": "In our tests its isomer shifts missed 16 measured ones by 0.5 mm/s on average, and its quadrupole couplings missed 83 measured ones of various elements, three of them Sb's, by 10% in the median."}, "notes": ["The parameters are for atoms at rest. Velocities are for the γ ray of 37.13 keV. The coupling is eQVzz, for the ground level's tabulated quadrupole moment Q of −543 mb (Stone, IAEA, INDC(NDS)-0833, 2021). A site's number counts its element's sites in the structure's order.", "The isomer shift is against InSb, from the density at the nucleus by a straight line that is fitted to the measured shifts of 16 sites. In our tests that line put InSb itself at +0.47 mm/s, and not at zero. How well it ranks similar crystals hasn't been tested.", "Spin–orbit coupling is left out, which can move the gradients at and beside Sn and Sb. In our tests it moved some heavy elements' by next to nothing, and Bi's in Bi₂Se₃ by over half."], "structure": {"cell": {"a": 5.101, "c": 10.922}, "sites": [["Ba", "2g", 0, 0.5, 0.2595], ["Ag", "1a", 0, 0, 0], ["Ag", "2g", 0, 0.5, 0.6177], ["Sn", "1b", 0.5, 0.5, 0], ["Sb", "1c", 0.5, 0.5, 0.5], ["Sb", "1d", 0, 0, 0.5], ["Sb", "2g", 0, 0.5, 0.8699]], "relaxed_in": "r²SCAN+rVV10", "starting_structure": "a calculated one from the Alexandria database"}, "values": {"sites": {"Sb1": {"isomer_shift_mm_per_s": -1.25, "quadrupole_coupling_mm_per_s": 12.97, "Vzz_1e21_V_per_m2": -29.6, "asymmetry": 0, "Vzz_axis": "along c"}, "Sb2": {"isomer_shift_mm_per_s": -1.2, "quadrupole_coupling_mm_per_s": 13.58, "Vzz_1e21_V_per_m2": -31.0, "asymmetry": 0, "Vzz_axis": "along c"}, "Sb3": {"isomer_shift_mm_per_s": 0.1, "quadrupole_coupling_mm_per_s": -9.56, "Vzz_1e21_V_per_m2": 21.8, "asymmetry": 0.2, "Vzz_axis": "at right angles to c"}}, "mean_isomer_shift_mm_per_s": -0.56}, "ground_state": {"method": "r²SCAN+rVV10", "program": "dft", "energy_above_hull_meV_per_atom": 56, "magnetic_order": "none"}, "notes_on_the_results": {"notes": ["By Löwdin's projections, Sb1's valence shell holds 1.71 s and 3.68 p electrons, of which the p orbital along the axis of Vzz holds 1.42 electrons, and the two across it 1.13 each on average; Sb2's valence shell holds 1.71 s and 3.69 p electrons, of which the p orbital along the axis of Vzz holds 1.43 electrons, and the two across it 1.13 each on average; Sb3's valence shell holds 1.62 s and 3.77 p electrons, of which the p orbital along the axis of Vzz holds 1.03 electrons, and the two across it 1.37 each on average. These counts move charge from anions to cations, so they compare only between sites with like neighbours, and to about 0.03 electron. In our tests such counts followed large changes of a gradient, but not always those of about 10%. In a few test crystals an s electron was worth about −19 mm/s of shift, and a p electron +1."]}, "run_times": {"this_property": ["r²SCAN+rVV10 single point with electric field gradients, 2 runs (10 atoms): 21 s (648 k-points) and 35 s (1,440 k-points) on 16 vCPUs (AMD EPYC).", "r²SCAN+rVV10 single point (10 atoms, 294 k-points): 38 s on 4 vCPUs (AMD EPYC).", "Together these used 17 vCPU-minutes."]}}